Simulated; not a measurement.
{"formula": "LiNbAs2O6", "space_group": "C2", "property": "band gap", "method": {"name": "HSE06, without phonons or spin–orbit coupling, but for the values that name the coupling", "program": "dft"}, "notes": ["HSE06's band edges were sought on its k-mesh, at points where the ground state's bands lie at or near their edges, and where its own levels pointed to a narrower gap. So a place that symmetry doesn't fix is usually taken from those bands, and is only rough.", "Coordinates of k are in the reciprocal axes of the conventional cell."], "structure": {"cell": {"a": 9.29, "b": 6.268, "c": 6.02, "beta": 128.16}, "sites": [["Li", "2a", 0, 0, 0], ["Nb", "2b", 0, 0.4198, 0.5], ["As", "4c", 0.2475, 0.0633, 0.6886], ["O", "4c", 0.0645, 0.1479, 0.344], ["O", "4c", 0.0649, 0.6095, 0.3295], ["O", "4c", 0.2481, 0.8336, 0.1912]], "relaxed_in": "r²SCAN", "starting_structure": "a calculated one from the Alexandria database"}, "values": {"band_gap_eV": 4.5, "gap_type": "indirect", "valence_top_at": "near k = (0.42, 0, −0.63)", "conduction_bottom_at": "zone-boundary point k = (0.5, 0.5, 0)", "least_direct_gap_eV": 4.57, "least_direct_gap_at": "zone-boundary point k = (0.5, 0.5, 0)", "band_gap_with_spin_orbit_eV": 4.48}, "ground_state": {"method": "r²SCAN", "program": "dft", "energy_above_hull_meV_per_atom": 67, "band_gap_eV": 3.6, "magnetic_order": "none"}, "notes_on_the_results": {"notes": ["The gap with spin–orbit coupling is HSE06's, less the 0.02 eV that the coupling takes from the gap in r²SCAN on this structure."], "on_the_method": {"known_error": "In our tests on 35 oxides of early transition metals to which it gave over 4 eV, HSE06's gap was always wider than the measured one, mostly an edge of absorption, by 1.0 eV on average."}}, "run_times": {"this_property": ["HSE06 single point with band energies (10 atoms, 36 k-points, bands at 6 k-points): 20 s on 16 vCPUs (Intel Xeon).", "r²SCAN+SOC single point with band energies (10 atoms, 4×4×4 k-mesh, with a search for the band edges over many further k-points): 21 s on 16 vCPUs (Intel Xeon).", "Together these used 11 vCPU-minutes.", "Of these, the runs added for a study of the band edges with spin–orbit coupling (methods run: r²SCAN+SOC) used 5.6 vCPU-minutes.", "A calculation may also rest on runs that weren't added for it."]}}